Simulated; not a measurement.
{"material": "amorphous Si₀.₇Al₀.₃N₁.₂₃ on GaN", "family": "amorphous insulators on GaN and silicon carbide", "design": {"channel": "GaN", "host": "Si", "guest": "Al", "share": 0.3, "nitrogen": 1}, "what": "one periodic stack of amorphous Si₀.₇Al₀.₃N₁.₂₃ and GaN(0001), with two interfaces", "formula": "Al19Ga120H18N205Si45", "method": "Quenched from the melt with the learned potential PET-MAD, and partly relaxed in r²SCAN with the channel's inner planes held. The barriers use this stack's line-up, HSE06 edges for the channel, and dielectric-dependent PBE0 edges for the vibrating glass. The channel is two mirrored halves, whose backs are capped with hydrogen and face each other across a gap.", "check_against_measurements": {"summary": "Barriers for holes were compared with 18 photoemission values from three groups, mostly of simple oxides on GaN. A change of insulator within one group's values was 0.63 eV off, against 1.03 eV for predicting no change, but among the metal oxides alone it was hardly better than predicting no change. Barriers for electrons failed the same check (1.6 eV off, no better than no change), and oxynitrides, the interface's own dipole and the other properties are unchecked.", "properties": {"barrier for holes": {"bar": "missed, with an error in a change of 0.63 eV, where 0.5 was allowed and predicting no change gives 1.03", "least_change_taken_as_resolved": "0.65 eV"}}, "failed": {"barrier for electrons": "an error in a change of 1.63 eV, against a bar of 0.50 and 1.60 for predicting no change"}}, "known_limit": "Against 12 measured cases on GaN and SiC, ten of this method's conduction edges were within about 0.8 eV, as often high as low. MgO's was about 3 eV too low, and that of an oxide of Al and Ti 1.5 eV too high. So a change in the barrier for electrons between insulators was no better than predicting none.", "caveats": ["By our own rule, a cell is partly crystallised if its cations' strongest Bragg peak is over half a perfect crystal's. Glassy ones have 0.15 to 0.4 of it, and some lie between.", "The hybrid's gaps of these glasses can miss those of real films by about 2 eV either way. Silica's is 9.9 eV against a measured 8.9 (Afanas'ev and Stesmans, 2000), and MgO's barriers on GaN are 2.3 eV for holes and 0.1 for electrons, against a measured 1.2 and 2.8 (Supardan and colleagues, 2019)."], "against_photoemission": "This very pair wasn't compared. In the check's Si₃N₄ on GaN, the barrier for holes is 0.53 eV above one group's measured value. This design may miss by another amount.", "quench_ps": 13.8, "partly_crystallised": false, "strongest_bragg_peak_of_the_cations": 0.336, "barriers_ev": {"electrons": 1.161, "holes": 0.355}, "r2scan_gap_at_one_k_point_ev": 1.728, "largest_force_left_ev_angstrom": 0.054, "structure_from_learned_potential": {"lattice_angstrom": [[9.567, 5.524, 0.0], [-9.567, 5.524, 0.0], [0.0, 0.0, 46.099]], "sites_fractional": [["Ga", 0.9983, 0.4955, 0.6053], ["Ga", 0.1666, 0.8259, 0.6121], ["Ga", 0.0094, 0.0021, 0.6104], ["Ga", 0.1721, 0.3403, 0.6082], ["Ga", 0.3403, 0.6716, 0.6089], ["Ga", 0.3469, 0.1721, 0.6121], ["Ga", 0.5039, 0.5025, 0.6096], ["Ga", 0.676, 0.8355, 0.6051], ["Ga", 0.5036, 0.0024, 0.6102], ["Ga", 0.667, 0.3354, 0.6106], ["Ga", 0.837, 0.6674, 0.6051], ["Ga", 0.832, 0.1619, 0.6068], ["N", 0.1715, 0.6646, 0.5945], ["N", 0.3323, 0.9977, 0.5971], ["N", 0.1761, 0.1725, 0.5971], ["N", 0.3381, 0.5042, 0.5951], ["N", 0.5058, 0.8354, 0.5945], ["N", 0.5041, 0.3381, 0.5949], ["N", 0.6683, 0.6656, 0.5932], ["N", 0.8434, 0.0005, 0.5935], ["N", 0.6663, 0.1675, 0.5943], ["N", 0.8324, 0.4977, 0.593], ["N", 0.0082, 0.8369, 0.5951], ["N", 0.0031, 0.3296, 0.5939], ["Ga", 0.168, 0.6675, 0.5523], ["Ga", 0.3328, 0.9997, 0.5538], ["Ga", 0.1685, 0.1673, 0.5535], ["Ga", 0.3344, 0.5009, 0.5524], ["Ga", 0.5003, 0.8341, 0.5522], ["Ga", 0.5007, 0.3337, 0.5529], ["Ga", 0.6662, 0.6657, 0.5514], ["Ga", 0.8355, 0.0004, 0.5516], ["Ga", 0.6659, 0.167, 0.5525], ["Ga", 0.8319, 0.4984, 0.5515], ["Ga", 0.0023, 0.8349, 0.5525], ["Ga", 0.0006, 0.3325, 0.5517], ["N", 0.0, 0.5, 0.5384], ["N", 0.1667, 0.8333, 0.5384], ["N", 0.0, 0.0, 0.5384], ["N", 0.1667, 0.3333, 0.5384], ["N", 0.3333, 0.6667, 0.5384], ["N", 0.3333, 0.1667, 0.5384], ["N", 0.5, 0.5, 0.5384], ["N", 0.6667, 0.8333, 0.5384], ["N", 0.5, 0.0, 0.5384], ["N", 0.6667, 0.3333, 0.5384], ["N", 0.8333, 0.6667, 0.5384], ["N", 0.8333, 0.1667, 0.5384], ["Ga", 0.0, 0.5, 0.496], ["Ga", 0.1667, 0.8333, 0.496], ["Ga", 0.0, 0.0, 0.496], ["Ga", 0.1667, 0.3333, 0.496], ["Ga", 0.3333, 0.6667, 0.496], ["Ga", 0.3333, 0.1667, 0.496], ["Ga", 0.5, 0.5, 0.496], ["Ga", 0.6667, 0.8333, 0.496], ["Ga", 0.5, 0.0, 0.496], ["Ga", 0.6667, 0.3333, 0.496], ["Ga", 0.8333, 0.6667, 0.496], ["Ga", 0.8333, 0.1667, 0.496], ["N", 0.1667, 0.6667, 0.4821], ["N", 0.3333, 1.0, 0.4821], ["N", 0.1667, 0.1667, 0.4821], ["N", 0.3333, 0.5, 0.4821], ["N", 0.5, 0.8333, 0.4821], ["N", 0.5, 0.3333, 0.4821], ["N", 0.6667, 0.6667, 0.4821], ["N", 0.8333, 1.0, 0.4821], ["N", 0.6667, 0.1667, 0.4821], ["N", 0.8333, 0.5, 0.4821], ["N", 0.0, 0.8333, 0.4821], ["N", 1.0, 0.3333, 0.4821], ["Ga", 0.1667, 0.6667, 0.4396], ["Ga", 0.3333, 1.0, 0.4396], ["Ga", 0.1667, 0.1667, 0.4396], ["Ga", 0.3333, 0.5, 0.4396], ["Ga", 0.5, 0.8333, 0.4396], ["Ga", 0.5, 0.3333, 0.4396], ["Ga", 0.6667, 0.6667, 0.4396], ["Ga", 0.8333, 1.0, 0.4396], ["Ga", 0.6667, 0.1667, 0.4396], ["Ga", 0.8333, 0.5, 0.4396], ["Ga", 0.0, 0.8333, 0.4396], ["Ga", 1.0, 0.3333, 0.4396], ["N", 0.0, 0.5, 0.4257], ["N", 0.1667, 0.8333, 0.4257], ["N", 0.0, 0.0, 0.4257], ["N", 0.1667, 0.3333, 0.4257], ["N", 0.3333, 0.6667, 0.4257], ["N", 0.3333, 0.1667, 0.4257], ["N", 0.5, 0.5, 0.4257], ["N", 0.6667, 0.8333, 0.4257], ["N", 0.5, 0.0, 0.4257], ["N", 0.6667, 0.3333, 0.4257], ["N", 0.8333, 0.6667, 0.4257], ["N", 0.8333, 0.1667, 0.4257], ["Ga", 0.0, 0.5, 0.3833], ["Ga", 0.1667, 0.8333, 0.3833], ["Ga", 0.0, 0.0, 0.3833], ["Ga", 0.1667, 0.3333, 0.3833], ["Ga", 0.3333, 0.6667, 0.3833], ["Ga", 0.3333, 0.1667, 0.3833], ["Ga", 0.5, 0.5, 0.3833], ["Ga", 0.6667, 0.8333, 0.3833], ["Ga", 0.5, 0.0, 0.3833], ["Ga", 0.6667, 0.3333, 0.3833], ["Ga", 0.8333, 0.6667, 0.3833], ["Ga", 0.8333, 0.1667, 0.3833], ["N", 0.1667, 0.6667, 0.3694], ["N", 0.3333, 1.0, 0.3694], ["N", 0.1667, 0.1667, 0.3694], ["N", 0.3333, 0.5, 0.3694], ["N", 0.5, 0.8333, 0.3694], ["N", 0.5, 0.3333, 0.3694], ["N", 0.6667, 0.6667, 0.3694], ["N", 0.8333, 1.0, 0.3694], ["N", 0.6667, 0.1667, 0.3694], ["N", 0.8333, 0.5, 0.3694], ["N", 0.0, 0.8333, 0.3694], ["N", 1.0, 0.3333, 0.3694], ["H", 0.3333, 1.0, 0.3473], ["H", 0.1667, 0.1667, 0.3473], ["H", 0.3333, 0.5, 0.3473], ["H", 0.5, 0.8333, 0.3473], ["H", 0.6667, 0.6667, 0.3473], ["H", 0.6667, 0.1667, 0.3473], ["H", 0.8333, 0.5, 0.3473], ["H", 0.0, 0.8333, 0.3473], ["H", 1.0, 0.3333, 0.3473], ["Ga", 0.9974, 0.5069, 0.9969], ["Ga", 0.1635, 0.8418, 0.0006], ["Ga", 0.9957, 0.0105, 0.0005], ["Ga", 0.1627, 0.3379, 0.9952], ["Ga", 0.3284, 0.6724, 0.9992], ["Ga", 0.3361, 0.177, 0.0004], ["Ga", 0.5005, 0.5037, 0.0007], ["Ga", 0.6629, 0.8378, 0.0001], ["Ga", 0.4992, 0.0039, 0.0005], ["Ga", 0.6672, 0.338, 1.0], ["Ga", 0.8312, 0.6722, 0.9994], ["Ga", 0.8301, 0.1718, 0.0011], ["N", 0.1611, 0.671, 0.0136], ["N", 0.3329, 0.0052, 0.0139], ["N", 0.1679, 0.1757, 0.0135], ["N", 0.3299, 0.5036, 0.0117], ["N", 0.4961, 0.837, 0.0144], ["N", 0.5034, 0.3398, 0.0153], ["N", 0.6668, 0.6728, 0.0144], ["N", 0.826, 0.0036, 0.0152], ["N", 0.6629, 0.1711, 0.0142], ["N", 0.8322, 0.5053, 0.0131], ["N", 0.996, 0.8396, 0.0137], ["N", 0.9994, 0.3419, 0.0128], ["Ga", 0.1655, 0.6666, 0.0558], ["Ga", 0.3335, 0.0007, 0.0563], ["Ga", 0.167, 0.1685, 0.0557], ["Ga", 0.332, 0.4997, 0.0551], ["Ga", 0.4996, 0.8334, 0.0564], ["Ga", 0.5008, 0.334, 0.0568], ["Ga", 0.667, 0.6676, 0.0563], ["Ga", 0.8322, 1.0, 0.0567], ["Ga", 0.6663, 0.1672, 0.0565], ["Ga", 0.834, 0.5008, 0.0557], ["Ga", 0.9992, 0.834, 0.0561], ["Ga", 0.0011, 0.3353, 0.0553], ["N", 0.0, 0.5, 0.0702], ["N", 0.1667, 0.8333, 0.0702], ["N", 0.0, 0.0, 0.0702], ["N", 0.1667, 0.3333, 0.0702], ["N", 0.3333, 0.6667, 0.0702], ["N", 0.3333, 0.1667, 0.0702], ["N", 0.5, 0.5, 0.0702], ["N", 0.6667, 0.8333, 0.0702], ["N", 0.5, 0.0, 0.0702], ["N", 0.6667, 0.3333, 0.0702], ["N", 0.8333, 0.6667, 0.0702], ["N", 0.8333, 0.1667, 0.0702], ["Ga", 0.0, 0.5, 0.1127], ["Ga", 0.1667, 0.8333, 0.1127], ["Ga", 0.0, 0.0, 0.1127], ["Ga", 0.1667, 0.3333, 0.1127], ["Ga", 0.3333, 0.6667, 0.1127], ["Ga", 0.3333, 0.1667, 0.1127], ["Ga", 0.5, 0.5, 0.1127], ["Ga", 0.6667, 0.8333, 0.1127], ["Ga", 0.5, 0.0, 0.1127], ["Ga", 0.6667, 0.3333, 0.1127], ["Ga", 0.8333, 0.6667, 0.1127], ["Ga", 0.8333, 0.1667, 0.1127], ["N", 0.1667, 0.6667, 0.1266], ["N", 0.3333, 1.0, 0.1266], ["N", 0.1667, 0.1667, 0.1266], ["N", 0.3333, 0.5, 0.1266], ["N", 0.5, 0.8333, 0.1266], ["N", 0.5, 0.3333, 0.1266], ["N", 0.6667, 0.6667, 0.1266], ["N", 0.8333, 1.0, 0.1266], ["N", 0.6667, 0.1667, 0.1266], ["N", 0.8333, 0.5, 0.1266], ["N", 0.0, 0.8333, 0.1266], ["N", 1.0, 0.3333, 0.1266], ["Ga", 0.1667, 0.6667, 0.169], ["Ga", 0.3333, 1.0, 0.169], ["Ga", 0.1667, 0.1667, 0.169], ["Ga", 0.3333, 0.5, 0.169], ["Ga", 0.5, 0.8333, 0.169], ["Ga", 0.5, 0.3333, 0.169], ["Ga", 0.6667, 0.6667, 0.169], ["Ga", 0.8333, 1.0, 0.169], ["Ga", 0.6667, 0.1667, 0.169], ["Ga", 0.8333, 0.5, 0.169], ["Ga", 0.0, 0.8333, 0.169], ["Ga", 1.0, 0.3333, 0.169], ["N", 0.0, 0.5, 0.1829], ["N", 0.1667, 0.8333, 0.1829], ["N", 0.0, 0.0, 0.1829], ["N", 0.1667, 0.3333, 0.1829], ["N", 0.3333, 0.6667, 0.1829], ["N", 0.3333, 0.1667, 0.1829], ["N", 0.5, 0.5, 0.1829], ["N", 0.6667, 0.8333, 0.1829], ["N", 0.5, 0.0, 0.1829], ["N", 0.6667, 0.3333, 0.1829], ["N", 0.8333, 0.6667, 0.1829], ["N", 0.8333, 0.1667, 0.1829], ["Ga", 0.0, 0.5, 0.2254], ["Ga", 0.1667, 0.8333, 0.2254], ["Ga", 0.0, 0.0, 0.2254], ["Ga", 0.1667, 0.3333, 0.2254], ["Ga", 0.3333, 0.6667, 0.2254], ["Ga", 0.3333, 0.1667, 0.2254], ["Ga", 0.5, 0.5, 0.2254], ["Ga", 0.6667, 0.8333, 0.2254], ["Ga", 0.5, 0.0, 0.2254], ["Ga", 0.6667, 0.3333, 0.2254], ["Ga", 0.8333, 0.6667, 0.2254], ["Ga", 0.8333, 0.1667, 0.2254], ["N", 0.1667, 0.6667, 0.2392], ["N", 0.3333, 1.0, 0.2392], ["N", 0.1667, 0.1667, 0.2392], ["N", 0.3333, 0.5, 0.2392], ["N", 0.5, 0.8333, 0.2392], ["N", 0.5, 0.3333, 0.2392], ["N", 0.6667, 0.6667, 0.2392], ["N", 0.8333, 1.0, 0.2392], ["N", 0.6667, 0.1667, 0.2392], ["N", 0.8333, 0.5, 0.2392], ["N", 0.0, 0.8333, 0.2392], ["N", 1.0, 0.3333, 0.2392], ["H", 0.3333, 1.0, 0.2614], ["H", 0.1667, 0.1667, 0.2614], ["H", 0.3333, 0.5, 0.2614], ["H", 0.5, 0.8333, 0.2614], ["H", 0.6667, 0.6667, 0.2614], ["H", 0.6667, 0.1667, 0.2614], ["H", 0.8333, 0.5, 0.2614], ["H", 0.0, 0.8333, 0.2614], ["H", 1.0, 0.3333, 0.2614], ["Si", 0.6408, 0.1438, 0.8429], ["Si", 0.5192, 0.3419, 0.9475], ["N", 0.5447, 0.1422, 0.6986], ["Si", 0.2009, 0.2242, 0.8439], ["Si", 0.3, 0.6893, 0.8944], ["N", 0.5179, 0.5492, 0.6511], ["Al", 0.795, 0.2813, 0.6628], ["Al", 0.1771, 0.3818, 0.8038], ["N", 0.0441, 0.7414, 0.8071], ["Al", 0.9401, 0.2557, 0.7281], ["N", 0.9321, 0.3307, 0.692], ["Si", 0.4848, 0.8252, 0.9461], ["N", 0.8442, 0.4265, 0.7969], ["N", 0.0135, 0.8576, 0.7053], ["Al", 0.6817, 0.6597, 0.8388], ["Si", 0.5433, 0.8375, 0.6611], ["N", 0.5082, 0.3508, 0.8025], ["N", 0.7975, 0.1568, 0.8516], ["Si", 0.844, 0.0186, 0.6616], ["N", 0.3878, 0.1922, 0.961], ["N", 0.3638, 0.2043, 0.6528], ["N", 0.9467, 0.1439, 0.909], ["N", 0.4773, 0.9927, 0.853], ["Al", 0.1669, 0.8818, 0.8961], ["N", 0.1797, 0.2059, 0.8067], ["Si", 0.6079, 0.7723, 0.8877], ["N", 0.514, 0.0045, 0.9555], ["N", 0.1426, 0.3296, 0.7347], ["Si", 0.692, 0.6725, 0.6597], ["Si", 0.1623, 0.7062, 0.946], ["Si", 0.9816, 0.5646, 0.8139], ["N", 0.1192, 0.3141, 0.9548], ["N", 0.9592, 0.4631, 0.6457], ["N", 0.5327, 0.6674, 0.8576], ["Al", 0.328, 0.1957, 0.7892], ["Si", 0.3497, 0.5522, 0.8615], ["N", 0.3482, 0.2027, 0.8567], ["Si", 0.5154, 0.2595, 0.6739], ["Si", 0.5046, 0.9646, 0.7874], ["N", 0.0642, 0.0419, 0.7541], ["N", 0.7065, 0.6701, 0.697], ["Si", 0.7233, 0.6905, 0.7609], ["Si", 0.2377, 0.727, 0.6736], ["Si", 0.6837, 0.16, 0.9433], ["Si", 0.4238, 0.8277, 0.8341], ["Al", 0.3118, 0.0218, 0.843], ["N", 0.7523, 0.926, 0.8757], ["N", 0.8218, 0.168, 0.9601], ["N", 0.6138, 0.2728, 0.7518], ["N", 0.0362, 0.9262, 0.9078], ["N", 0.8799, 0.7216, 0.7482], ["N", 0.0127, 0.0364, 0.6524], ["Si", 0.61, 0.136, 0.7339], ["Si", 0.3116, 0.8314, 0.7357], ["N", 0.636, 0.6609, 0.9102], ["N", 0.8674, 0.0046, 0.6978], ["N", 0.2839, 0.667, 0.7442], ["Al", 0.8217, 0.1423, 0.8124], ["Si", 0.9876, 0.4949, 0.7106], ["Si", 0.9524, 0.6173, 0.6592], ["Al", 0.2154, 0.3712, 0.921], ["Si", 0.4817, 0.9788, 0.686], ["Al", 0.2791, 0.6442, 0.7834], ["N", 0.9648, 0.4301, 0.7434], ["N", 0.3143, 0.6924, 0.8562], ["Si", 0.88, 0.9492, 0.8482], ["N", 0.476, 0.9708, 0.751], ["Al", 0.9914, 0.875, 0.9452], ["N", 0.1689, 0.1422, 0.7001], ["N", 0.9347, 0.5764, 0.8492], ["N", 0.5845, 0.5267, 0.7475], ["Si", 0.046, 0.8817, 0.7428], ["Si", 0.1878, 0.1989, 0.7344], ["Si", 0.5503, 0.5343, 0.71], ["Si", 0.3596, 0.2063, 0.8958], ["N", 0.6331, 0.1301, 0.8038], ["N", 0.3677, 0.6846, 0.6548], ["N", 0.8169, 0.1409, 0.6471], ["N", 0.661, 0.6694, 0.7982], ["N", 0.6586, 0.2969, 0.8532], ["N", 0.7917, 0.511, 0.9041], ["Si", 0.0172, 0.9992, 0.691], ["N", 0.4817, 0.8186, 0.9063], ["Si", 0.9642, 0.4005, 0.7784], ["Al", 0.3434, 0.0228, 0.9468], ["N", 0.6483, 0.508, 0.8604], ["Si", 0.0686, 0.4233, 0.6678], ["Si", 0.6891, 0.8438, 0.7936], ["N", 0.9722, 0.2516, 0.7887], ["Al", 0.0126, 0.098, 0.7872], ["N", 0.1242, 0.7475, 0.6511], ["N", 0.2969, 0.0306, 0.8037], ["N", 0.3151, 0.8591, 0.6987], ["Si", 0.5132, 0.3308, 0.7378], ["Si", 0.8006, 0.0984, 0.8871], ["Al", 0.4958, 0.0022, 0.8949], ["N", 0.5585, 0.862, 0.8084], ["N", 0.2591, 0.4037, 0.842], ["N", 0.1815, 0.854, 0.754], ["N", 0.6786, 0.1216, 0.9068], ["N", 0.969, 0.0137, 0.9607], ["N", 0.8666, 0.7906, 0.8465], ["N", 0.9992, 0.5603, 0.9553], ["N", 0.3473, 0.2529, 0.7508], ["N", 0.159, 0.875, 0.8574], ["N", 0.1645, 0.8619, 0.9579], ["Si", 0.0561, 0.0815, 0.8966], ["Si", 0.6495, 0.6631, 0.9474], ["N", 0.9086, 0.5798, 0.6961], ["N", 0.1477, 0.5666, 0.6909], ["Si", 0.6344, 0.514, 0.8973], ["N", 0.3545, 0.0463, 0.9056], ["N", 0.6551, 0.312, 0.6513], ["N", 0.2192, 0.2223, 0.9037], ["N", 0.8293, 0.6584, 0.6462], ["Al", 0.657, 0.3104, 0.7902], ["N", 0.5256, 0.3719, 0.7017], ["Si", 0.3676, 0.5325, 0.6678], ["Si", 0.8384, 0.5233, 0.941], ["N", 0.61, 0.7884, 0.9596], ["N", 0.686, 0.3417, 0.9545], ["N", 0.3165, 0.7128, 0.9588], ["N", 0.1889, 0.7336, 0.9094], ["N", 0.0418, 0.0902, 0.8586], ["N", 0.492, 0.9542, 0.6495], ["Si", 0.7829, 0.463, 0.8665], ["N", 0.845, 0.9798, 0.8106], ["Al", 0.7175, 0.9487, 0.7235], ["N", 0.1993, 0.3832, 0.6549], ["N", 0.7557, 0.1227, 0.7368], ["N", 0.3324, 0.8223, 0.801], ["N", 0.7033, 0.8362, 0.7566], ["N", 0.3296, 0.5042, 0.7773], ["N", 0.5365, 0.4961, 0.9604], ["Al", 0.4915, 0.4973, 0.7841], ["Al", 0.5238, 0.34, 0.842], ["Si", 0.9638, 0.1575, 0.947], ["Si", 0.279, 0.5077, 0.737], ["Si", 0.8671, 0.6971, 0.7106], ["N", 0.5748, 0.8943, 0.6959], ["N", 0.1072, 0.5225, 0.8005], ["N", 0.8212, 0.6771, 0.9551], ["N", 0.289, 0.5287, 0.8978], ["Al", 0.2067, 0.2074, 0.6639], ["N", 0.3953, 0.5358, 0.7057], ["Si", 0.2008, 0.8642, 0.7918], ["N", 0.5036, 0.3526, 0.9098], ["N", 0.6971, 0.8372, 0.6485], ["Si", 0.004, 0.7617, 0.843]]}, "structure_after_r2scan": {"lattice_angstrom": [[9.567, 5.524, 0.0], [-9.567, 5.524, 0.0], [0.0, 0.0, 46.099]], "sites_fractional": [["Ga", 0.9979, 0.4921, 0.6056], ["Ga", 0.1655, 0.8221, 0.6122], ["Ga", 0.0093, 0.9997, 0.6102], ["Ga", 0.1718, 0.3374, 0.6084], ["Ga", 0.3397, 0.6686, 0.609], ["Ga", 0.3467, 0.1694, 0.6122], ["Ga", 0.5036, 0.4997, 0.6096], ["Ga", 0.6756, 0.8325, 0.6053], ["Ga", 0.5028, 0.9988, 0.6105], ["Ga", 0.6664, 0.3318, 0.6108], ["Ga", 0.8367, 0.6645, 0.6055], ["Ga", 0.8317, 0.1586, 0.6068], ["N", 0.1711, 0.6616, 0.5947], ["N", 0.332, 0.9948, 0.5973], ["N", 0.1758, 0.17, 0.597], ["N", 0.3379, 0.5016, 0.5953], ["N", 0.5056, 0.8324, 0.5946], ["N", 0.5042, 0.3357, 0.5951], ["N", 0.6683, 0.663, 0.5934], ["N", 0.8429, 0.9972, 0.5935], ["N", 0.666, 0.1646, 0.5945], ["N", 0.8326, 0.4953, 0.5932], ["N", 0.0078, 0.8342, 0.5953], ["N", 0.0031, 0.3269, 0.5939], ["Ga", 0.1679, 0.6671, 0.5524], ["Ga", 0.3328, 0.9993, 0.5539], ["Ga", 0.1685, 0.1672, 0.5535], ["Ga", 0.3342, 0.5007, 0.5525], ["Ga", 0.5002, 0.8338, 0.5523], ["Ga", 0.5008, 0.3335, 0.553], ["Ga", 0.6662, 0.6654, 0.5515], ["Ga", 0.8353, 0.0001, 0.5517], ["Ga", 0.6657, 0.1666, 0.5526], ["Ga", 0.8318, 0.4982, 0.5517], ["Ga", 0.0022, 0.8346, 0.5527], ["Ga", 0.0006, 0.3323, 0.5518], ["N", 0.0, 0.5, 0.5384], ["N", 0.1667, 0.8333, 0.5384], ["N", 0.0, 0.0, 0.5384], ["N", 0.1667, 0.3333, 0.5384], ["N", 0.3333, 0.6667, 0.5384], ["N", 0.3333, 0.1667, 0.5384], ["N", 0.5, 0.5, 0.5384], ["N", 0.6667, 0.8333, 0.5384], ["N", 0.5, 0.0, 0.5384], ["N", 0.6667, 0.3333, 0.5384], ["N", 0.8333, 0.6667, 0.5384], ["N", 0.8333, 0.1667, 0.5384], ["Ga", 0.0, 0.5, 0.496], ["Ga", 0.1667, 0.8333, 0.496], ["Ga", 0.0, 0.0, 0.496], ["Ga", 0.1667, 0.3333, 0.496], ["Ga", 0.3333, 0.6667, 0.496], ["Ga", 0.3333, 0.1667, 0.496], ["Ga", 0.5, 0.5, 0.496], ["Ga", 0.6667, 0.8333, 0.496], ["Ga", 0.5, 0.0, 0.496], ["Ga", 0.6667, 0.3333, 0.496], ["Ga", 0.8333, 0.6667, 0.496], ["Ga", 0.8333, 0.1667, 0.496], ["N", 0.1667, 0.6667, 0.4821], ["N", 0.3333, 1.0, 0.4821], ["N", 0.1667, 0.1667, 0.4821], ["N", 0.3333, 0.5, 0.4821], ["N", 0.5, 0.8333, 0.4821], ["N", 0.5, 0.3333, 0.4821], ["N", 0.6667, 0.6667, 0.4821], ["N", 0.8333, 1.0, 0.4821], ["N", 0.6667, 0.1667, 0.4821], ["N", 0.8333, 0.5, 0.4821], ["N", 0.0, 0.8333, 0.4821], ["N", 1.0, 0.3333, 0.4821], ["Ga", 0.1667, 0.6667, 0.4396], ["Ga", 0.3333, 1.0, 0.4396], ["Ga", 0.1667, 0.1667, 0.4396], ["Ga", 0.3333, 0.5, 0.4396], ["Ga", 0.5, 0.8333, 0.4396], ["Ga", 0.5, 0.3333, 0.4396], ["Ga", 0.6667, 0.6667, 0.4396], ["Ga", 0.8333, 1.0, 0.4396], ["Ga", 0.6667, 0.1667, 0.4396], ["Ga", 0.8333, 0.5, 0.4396], ["Ga", 0.0, 0.8333, 0.4396], ["Ga", 1.0, 0.3333, 0.4396], ["N", 0.0, 0.5, 0.4257], ["N", 0.1667, 0.8333, 0.4257], ["N", 0.0, 0.0, 0.4257], ["N", 0.1667, 0.3333, 0.4257], ["N", 0.3333, 0.6667, 0.4257], ["N", 0.3333, 0.1667, 0.4257], ["N", 0.5, 0.5, 0.4257], ["N", 0.6667, 0.8333, 0.4257], ["N", 0.5, 0.0, 0.4257], ["N", 0.6667, 0.3333, 0.4257], ["N", 0.8333, 0.6667, 0.4257], ["N", 0.8333, 0.1667, 0.4257], ["Ga", 0.0, 0.5, 0.3833], ["Ga", 0.1667, 0.8333, 0.3833], ["Ga", 0.0, 0.0, 0.3833], ["Ga", 0.1667, 0.3333, 0.3833], ["Ga", 0.3333, 0.6667, 0.3833], ["Ga", 0.3333, 0.1667, 0.3833], ["Ga", 0.5, 0.5, 0.3833], ["Ga", 0.6667, 0.8333, 0.3833], ["Ga", 0.5, 0.0, 0.3833], ["Ga", 0.6667, 0.3333, 0.3833], ["Ga", 0.8333, 0.6667, 0.3833], ["Ga", 0.8333, 0.1667, 0.3833], ["N", 0.1667, 0.6667, 0.3694], ["N", 0.3333, 1.0, 0.3694], ["N", 0.1667, 0.1667, 0.3694], ["N", 0.3333, 0.5, 0.3694], ["N", 0.5, 0.8333, 0.3694], ["N", 0.5, 0.3333, 0.3694], ["N", 0.6667, 0.6667, 0.3694], ["N", 0.8333, 1.0, 0.3694], ["N", 0.6667, 0.1667, 0.3694], ["N", 0.8333, 0.5, 0.3694], ["N", 0.0, 0.8333, 0.3694], ["N", 1.0, 0.3333, 0.3694], ["H", 0.3333, 1.0, 0.3473], ["H", 0.1667, 0.1667, 0.3473], ["H", 0.3333, 0.5, 0.3473], ["H", 0.5, 0.8333, 0.3473], ["H", 0.6667, 0.6667, 0.3473], ["H", 0.6667, 0.1667, 0.3473], ["H", 0.8333, 0.5, 0.3473], ["H", 0.0, 0.8333, 0.3473], ["H", 1.0, 0.3333, 0.3473], ["Ga", 0.996, 0.5051, 0.9973], ["Ga", 0.1621, 0.8396, 0.0009], ["Ga", 0.9942, 0.0082, 0.0007], ["Ga", 0.1601, 0.3348, 0.9953], ["Ga", 0.3268, 0.6702, 0.9994], ["Ga", 0.3347, 0.1748, 0.0006], ["Ga", 0.499, 0.5011, 0.0008], ["Ga", 0.6615, 0.8356, 0.0002], ["Ga", 0.4981, 0.0016, 0.0007], ["Ga", 0.6659, 0.3358, 0.0001], ["Ga", 0.8294, 0.67, 0.9996], ["Ga", 0.8287, 0.1699, 0.0013], ["N", 0.1601, 0.6694, 0.0137], ["N", 0.3319, 0.0032, 0.0139], ["N", 0.1666, 0.1735, 0.0135], ["N", 0.3286, 0.5014, 0.0116], ["N", 0.495, 0.8351, 0.0144], ["N", 0.5023, 0.3378, 0.0153], ["N", 0.6653, 0.6708, 0.0143], ["N", 0.8247, 0.0018, 0.0153], ["N", 0.6615, 0.1692, 0.0142], ["N", 0.8307, 0.5034, 0.0131], ["N", 0.9946, 0.8373, 0.0137], ["N", 0.9979, 0.34, 0.0129], ["Ga", 0.1654, 0.6664, 0.056], ["Ga", 0.3334, 0.0005, 0.0564], ["Ga", 0.1669, 0.1685, 0.0558], ["Ga", 0.3316, 0.4993, 0.0551], ["Ga", 0.4995, 0.8334, 0.0565], ["Ga", 0.5007, 0.3339, 0.0569], ["Ga", 0.6669, 0.6674, 0.0564], ["Ga", 0.8319, 0.9998, 0.0568], ["Ga", 0.6661, 0.167, 0.0566], ["Ga", 0.8336, 0.5006, 0.0559], ["Ga", 0.999, 0.8338, 0.0562], ["Ga", 0.0009, 0.3352, 0.0554], ["N", 0.0, 0.5, 0.0702], ["N", 0.1667, 0.8333, 0.0702], ["N", 0.0, 0.0, 0.0702], ["N", 0.1667, 0.3333, 0.0702], ["N", 0.3333, 0.6667, 0.0702], ["N", 0.3333, 0.1667, 0.0702], ["N", 0.5, 0.5, 0.0702], ["N", 0.6667, 0.8333, 0.0702], ["N", 0.5, 0.0, 0.0702], ["N", 0.6667, 0.3333, 0.0702], ["N", 0.8333, 0.6667, 0.0702], ["N", 0.8333, 0.1667, 0.0702], ["Ga", 0.0, 0.5, 0.1127], ["Ga", 0.1667, 0.8333, 0.1127], ["Ga", 0.0, 0.0, 0.1127], ["Ga", 0.1667, 0.3333, 0.1127], ["Ga", 0.3333, 0.6667, 0.1127], ["Ga", 0.3333, 0.1667, 0.1127], ["Ga", 0.5, 0.5, 0.1127], ["Ga", 0.6667, 0.8333, 0.1127], ["Ga", 0.5, 0.0, 0.1127], ["Ga", 0.6667, 0.3333, 0.1127], ["Ga", 0.8333, 0.6667, 0.1127], ["Ga", 0.8333, 0.1667, 0.1127], ["N", 0.1667, 0.6667, 0.1266], ["N", 0.3333, 1.0, 0.1266], ["N", 0.1667, 0.1667, 0.1266], ["N", 0.3333, 0.5, 0.1266], ["N", 0.5, 0.8333, 0.1266], ["N", 0.5, 0.3333, 0.1266], ["N", 0.6667, 0.6667, 0.1266], ["N", 0.8333, 1.0, 0.1266], ["N", 0.6667, 0.1667, 0.1266], ["N", 0.8333, 0.5, 0.1266], ["N", 0.0, 0.8333, 0.1266], ["N", 1.0, 0.3333, 0.1266], ["Ga", 0.1667, 0.6667, 0.169], ["Ga", 0.3333, 1.0, 0.169], ["Ga", 0.1667, 0.1667, 0.169], ["Ga", 0.3333, 0.5, 0.169], ["Ga", 0.5, 0.8333, 0.169], ["Ga", 0.5, 0.3333, 0.169], ["Ga", 0.6667, 0.6667, 0.169], ["Ga", 0.8333, 1.0, 0.169], ["Ga", 0.6667, 0.1667, 0.169], ["Ga", 0.8333, 0.5, 0.169], ["Ga", 0.0, 0.8333, 0.169], ["Ga", 1.0, 0.3333, 0.169], ["N", 0.0, 0.5, 0.1829], ["N", 0.1667, 0.8333, 0.1829], ["N", 0.0, 0.0, 0.1829], ["N", 0.1667, 0.3333, 0.1829], ["N", 0.3333, 0.6667, 0.1829], ["N", 0.3333, 0.1667, 0.1829], ["N", 0.5, 0.5, 0.1829], ["N", 0.6667, 0.8333, 0.1829], ["N", 0.5, 0.0, 0.1829], ["N", 0.6667, 0.3333, 0.1829], ["N", 0.8333, 0.6667, 0.1829], ["N", 0.8333, 0.1667, 0.1829], ["Ga", 0.0, 0.5, 0.2254], ["Ga", 0.1667, 0.8333, 0.2254], ["Ga", 0.0, 0.0, 0.2254], ["Ga", 0.1667, 0.3333, 0.2254], ["Ga", 0.3333, 0.6667, 0.2254], ["Ga", 0.3333, 0.1667, 0.2254], ["Ga", 0.5, 0.5, 0.2254], ["Ga", 0.6667, 0.8333, 0.2254], ["Ga", 0.5, 0.0, 0.2254], ["Ga", 0.6667, 0.3333, 0.2254], ["Ga", 0.8333, 0.6667, 0.2254], ["Ga", 0.8333, 0.1667, 0.2254], ["N", 0.1667, 0.6667, 0.2392], ["N", 0.3333, 1.0, 0.2392], ["N", 0.1667, 0.1667, 0.2392], ["N", 0.3333, 0.5, 0.2392], ["N", 0.5, 0.8333, 0.2392], ["N", 0.5, 0.3333, 0.2392], ["N", 0.6667, 0.6667, 0.2392], ["N", 0.8333, 1.0, 0.2392], ["N", 0.6667, 0.1667, 0.2392], ["N", 0.8333, 0.5, 0.2392], ["N", 0.0, 0.8333, 0.2392], ["N", 1.0, 0.3333, 0.2392], ["H", 0.3333, 1.0, 0.2614], ["H", 0.1667, 0.1667, 0.2614], ["H", 0.3333, 0.5, 0.2614], ["H", 0.5, 0.8333, 0.2614], ["H", 0.6667, 0.6667, 0.2614], ["H", 0.6667, 0.1667, 0.2614], ["H", 0.8333, 0.5, 0.2614], ["H", 0.0, 0.8333, 0.2614], ["H", 1.0, 0.3333, 0.2614], ["Si", 0.6374, 0.1371, 0.8431], ["Si", 0.5165, 0.3373, 0.9476], ["N", 0.5426, 0.1355, 0.699], ["Si", 0.1977, 0.2176, 0.8442], ["Si", 0.2954, 0.6817, 0.8948], ["N", 0.5158, 0.5444, 0.6513], ["Al", 0.7934, 0.2746, 0.6629], ["Al", 0.1733, 0.3738, 0.8041], ["N", 0.0408, 0.7355, 0.8073], ["Al", 0.9381, 0.2499, 0.7284], ["N", 0.9296, 0.3243, 0.6923], ["Si", 0.4821, 0.8208, 0.9462], ["N", 0.8414, 0.4197, 0.7973], ["N", 0.0089, 0.8497, 0.7057], ["Al", 0.6788, 0.654, 0.8391], ["Si", 0.5416, 0.8317, 0.6614], ["N", 0.5055, 0.3435, 0.8027], ["N", 0.7942, 0.1507, 0.8518], ["Si", 0.8427, 0.0123, 0.6616], ["N", 0.385, 0.1876, 0.9611], ["N", 0.3629, 0.2012, 0.653], ["N", 0.9426, 0.137, 0.9091], ["N", 0.4737, 0.9856, 0.8531], ["Al", 0.1634, 0.8765, 0.8962], ["N", 0.1765, 0.1985, 0.8069], ["Si", 0.6048, 0.7666, 0.8877], ["N", 0.5115, 0.9996, 0.9557], ["N", 0.1397, 0.3207, 0.7349], ["Si", 0.6897, 0.6668, 0.6601], ["Si", 0.1596, 0.7019, 0.9462], ["Si", 0.9786, 0.5588, 0.8142], ["N", 0.1158, 0.3076, 0.9549], ["N", 0.9573, 0.4568, 0.6459], ["N", 0.5294, 0.661, 0.8578], ["Al", 0.3249, 0.1879, 0.7894], ["Si", 0.3462, 0.5457, 0.8618], ["N", 0.3449, 0.1956, 0.8569], ["Si", 0.5137, 0.2528, 0.6742], ["Si", 0.5007, 0.957, 0.7875], ["N", 0.0601, 0.0333, 0.7543], ["N", 0.7026, 0.6619, 0.6974], ["Si", 0.7189, 0.6825, 0.7611], ["Si", 0.2359, 0.721, 0.6739], ["Si", 0.6802, 0.1541, 0.9433], ["Si", 0.4197, 0.8202, 0.8342], ["Al", 0.309, 0.0151, 0.8431], ["N", 0.7484, 0.9203, 0.8758], ["N", 0.8179, 0.162, 0.9602], ["N", 0.6121, 0.2659, 0.7521], ["N", 0.032, 0.9191, 0.9079], ["N", 0.8757, 0.7134, 0.7486], ["N", 0.0115, 0.031, 0.6524], ["Si", 0.6078, 0.1284, 0.7345], ["Si", 0.3085, 0.8244, 0.736], ["N", 0.6324, 0.6554, 0.9103], ["N", 0.8645, 0.9965, 0.6976], ["N", 0.2821, 0.6601, 0.7444], ["Al", 0.8187, 0.136, 0.8127], ["Si", 0.9852, 0.488, 0.711], ["Si", 0.9504, 0.611, 0.6596], ["Al", 0.21, 0.3632, 0.921], ["Si", 0.4789, 0.9723, 0.6865], ["Al", 0.2765, 0.6368, 0.7835], ["N", 0.9645, 0.424, 0.7439], ["N", 0.3116, 0.6858, 0.8566], ["Si", 0.877, 0.9437, 0.8483], ["N", 0.473, 0.9637, 0.7513], ["Al", 0.9886, 0.8693, 0.9454], ["N", 0.1668, 0.1339, 0.7002], ["N", 0.9305, 0.5702, 0.8494], ["N", 0.5807, 0.5179, 0.7478], ["Si", 0.0419, 0.8735, 0.7432], ["Si", 0.1844, 0.1899, 0.7346], ["Si", 0.5467, 0.5257, 0.7103], ["Si", 0.356, 0.1997, 0.896], ["N", 0.6301, 0.1225, 0.8041], ["N", 0.3653, 0.6786, 0.6549], ["N", 0.8167, 0.1356, 0.6471], ["N", 0.6576, 0.6622, 0.7984], ["N", 0.6545, 0.2896, 0.8536], ["N", 0.7874, 0.5051, 0.9044], ["Si", 0.0146, 0.9917, 0.6911], ["N", 0.4777, 0.8128, 0.9064], ["Si", 0.9619, 0.3939, 0.779], ["Al", 0.3408, 0.0181, 0.947], ["N", 0.6448, 0.5014, 0.8605], ["Si", 0.0659, 0.4174, 0.6681], ["Si", 0.6861, 0.8369, 0.7936], ["N", 0.9701, 0.2455, 0.7893], ["Al", 0.0095, 0.0921, 0.7871], ["N", 0.1222, 0.7409, 0.6512], ["N", 0.2954, 0.0237, 0.8039], ["N", 0.3124, 0.8524, 0.699], ["Si", 0.5094, 0.3215, 0.7381], ["Si", 0.7968, 0.0923, 0.8872], ["Al", 0.4914, 0.9943, 0.8948], ["N", 0.5543, 0.8534, 0.8084], ["N", 0.2573, 0.3972, 0.8421], ["N", 0.1783, 0.8465, 0.7542], ["N", 0.6741, 0.1143, 0.9069], ["N", 0.9664, 0.0083, 0.9608], ["N", 0.8631, 0.7849, 0.8467], ["N", 0.9963, 0.5565, 0.9555], ["N", 0.3435, 0.242, 0.751], ["N", 0.1561, 0.8693, 0.8576], ["N", 0.1619, 0.8578, 0.9581], ["Si", 0.0519, 0.0743, 0.8968], ["Si", 0.6467, 0.659, 0.9475], ["N", 0.9058, 0.5725, 0.6965], ["N", 0.1454, 0.5605, 0.6911], ["Si", 0.63, 0.508, 0.8975], ["N", 0.3517, 0.0403, 0.9058], ["N", 0.6534, 0.3051, 0.6516], ["N", 0.2151, 0.2145, 0.904], ["N", 0.8273, 0.6528, 0.6466], ["Al", 0.6541, 0.3034, 0.7904], ["N", 0.5236, 0.3642, 0.7022], ["Si", 0.3651, 0.5262, 0.6681], ["Si", 0.8349, 0.5186, 0.9412], ["N", 0.6077, 0.7848, 0.9596], ["N", 0.6834, 0.3377, 0.9547], ["N", 0.3142, 0.7091, 0.9589], ["N", 0.1858, 0.7284, 0.9096], ["N", 0.0384, 0.084, 0.8587], ["N", 0.4901, 0.9484, 0.6498], ["Si", 0.7787, 0.4564, 0.8668], ["N", 0.8419, 0.9735, 0.8105], ["Al", 0.7153, 0.9415, 0.7236], ["N", 0.1967, 0.3776, 0.655], ["N", 0.7543, 0.1158, 0.7373], ["N", 0.3287, 0.8141, 0.8012], ["N", 0.6989, 0.8277, 0.7566], ["N", 0.3263, 0.4966, 0.7775], ["N", 0.534, 0.492, 0.9603], ["Al", 0.4883, 0.4895, 0.7845], ["Al", 0.5202, 0.3331, 0.8422], ["Si", 0.9602, 0.1512, 0.9472], ["Si", 0.2764, 0.4997, 0.7374], ["Si", 0.863, 0.6889, 0.711], ["N", 0.5731, 0.8886, 0.6959], ["N", 0.1045, 0.5168, 0.8008], ["N", 0.8183, 0.673, 0.9553], ["N", 0.2842, 0.5211, 0.898], ["Al", 0.2046, 0.2015, 0.6642], ["N", 0.3919, 0.5273, 0.7058], ["Si", 0.1979, 0.8575, 0.792], ["N", 0.4998, 0.3467, 0.9099], ["N", 0.6955, 0.8317, 0.6487], ["Si", 0.0007, 0.756, 0.8432]]}, "definitions": "The barrier for holes is the channel's valence edge less the insulator's, and that for electrons is the insulator's conduction edge less the channel's. By our own rule, the glass's valence edge passes over one filled level for every 20 anions, which in oxides usually puts it 0.2 to 0.7 eV under the highest, and with nitrogen can put it further. Its conduction edge passes over up to as many empty levels that are spread over fewer than ten atoms.", "run_times": ["r²SCAN and HSE06 on the channel's crystal (4 atoms): 11 s on 16 vCPUs (Intel Xeon).", "melt, quench and vibrations of the glass with PET-MAD, 6 runs (134 atoms): 1,958 to 2,978 s each on 4 vCPUs (AMD EPYC, Intel Xeon).", "r²SCAN relaxation of the glass in the DFT code, 6 runs (134 atoms): 81 to 222 s each on 16 vCPUs (AMD EPYC, Intel Xeon).", "levels of the glass in the DFT code, once with HSE06 and twice with dielectric-dependent PBE0, 6 runs (134 atoms): 205 to 304 s each on 16 vCPUs (AMD EPYC).", "melt and quench of the insulator on the channel with PET-MAD, 10 runs (317 atoms): 1,089 to 10,343 s each on 16 vCPUs (AMD EPYC, Intel Xeon).", "r²SCAN relaxation of the stack in the DFT code, 10 runs (407 atoms): 292 to 1,102 s each on 16 vCPUs (AMD EPYC, Intel Xeon)."]}